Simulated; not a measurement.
{"material": "Rh(111) on SrMoO₄(001) (scheelite structure)", "family": "metal films on oxides and halides", "design": {"metal": "Rh(111)", "substrate": "SrMoO4(001)"}, "interface": "Rh(111) on SrMoO₄(001) (scheelite structure)", "metal_structure": "fcc", "model": "A clean film on a clean face, at 0 K. It is strained to a common cell with at least six of its atoms to a layer, and never to a smaller one or a multiple of that, even where the two lattices match, so it usually meets the face at many different sites. The work of adhesion is the work to part them, or twice the metal's surface energy if that is less. The contact angle follows from it by the Young–Dupré equation.", "method": "r²SCAN+rVV10 with PAW at 450 eV, in the DFT code. The learned potential PET-MAD searched for the face's reconstruction and the film's placing, and DFT relaxed the lowest that it found, with the ceramic's lower half held and the film's outer layers rigid. There is no dipole correction. Each material's crystal and surface energy, and an insulator's band edges, were calculated once beforehand, and aren't among this design's timed runs.", "check_against_measurements": {"summary": "The work of adhesion was compared with published wetting, mostly read at second hand (Harding 1970, Ogino 1973, Li 1992, Gladkikh 2015, and others). Nearly all is of liquid drops, whose works were divided by 0.78, the median ratio of the liquids' measured tensions to the calculated surface energies. On 46 pairs, changes were 0.73 J/m² off, against 0.84 for predicting none, but changes of substrate alone were no better than predicting none, and Fe, Co and Ni on silica came out about 1 J/m² too low. So the least change is supported only for a change of metal. A single contact angle, fitted to all pairs, does better, at 0.60. Pairs that reacted in the laboratory were left out, though some are allowed here, such as Ti on MgO. The angle was not scored, and the height and the barrier are unchecked. Three pairs that were found later, on Y₂O₃ and BaTiO₃, were missed by 0.4 to 0.6 J/m², and leave those figures nearly as they are. Only 16 of the listed crystals were compared, so the rest are unchecked, as are films of Sb, Bi and compounds.", "properties": {"work of adhesion": {"bar": "missed, with an error in a change of 0.73 J/m² where at most 0.45 was allowed, and 73% of signs right where 80% were needed", "least_change_taken_as_resolved": "0.8 J/m²"}}, "failed": {"a work of adhesion's change between two substrates": "an error in a change of 0.68 J/m², against a bar of 0.45 and 0.60 for predicting no change"}}, "warnings": ["There is no Hubbard U, and no spin unless the metal is a magnet, so electrons that pass to the oxide's cations are poorly described."], "work_of_adhesion_J_per_m2": 0.93, "work_to_part_J_per_m2": 0.93, "work_to_part_before_sides_relax_J_per_m2": 1.2, "work_to_part_by_PET_MAD_J_per_m2": 0.58, "given_back_as_sides_relax_J_per_m2": {"film": 0.08, "ceramic": 0.19}, "contact_angle_degrees": 131, "metal_surface_energy_J_per_m2": 2.67, "ceramic_surface_energy_mean_of_both_faces_J_per_m2": 0.67, "first_layer_above_highest_ceramic_atom_angstrom": 2.02, "first_layer_to_nearest_ceramic_atom": {"Rh–O": {"least_angstrom": 2.06, "mean_angstrom": 2.72, "film_atoms": 14, "film_atoms_near_the_least": 6, "near_means_within_angstrom": 0.35}, "Rh–Sr": {"least_angstrom": 3.1, "mean_angstrom": 3.71, "film_atoms": 14, "film_atoms_near_the_least": 3, "near_means_within_angstrom": 0.35}, "Rh–Mo": {"least_angstrom": 2.83, "mean_angstrom": 3.69, "film_atoms": 14, "film_atoms_near_the_least": 1, "near_means_within_angstrom": 0.35}}, "in_the_top_angstrom_of_a_cell_of_the_bare_face": "2 O, 1 Sr and 1 Mo", "area_angstrom2": 87.0, "film_principal_strains": [0.0426, -0.041], "angle_as_laid_between_film_shortest_in_plane_bond_and_face_shortest_repeat_degrees": 0.0, "k_mesh": [5, 2, 1], "electron_barrier_with_HSE06_edges_eV": 1.31, "ceramic_HSE06_gap_on_its_mesh_eV": 5.23, "barrier_range_over_the_middle_atoms_eV": 0.34, "barrier_definition": "The bulk's HSE06 conduction edge, lined up on the electrostatic potential at the slab's middle atoms, less the slab's r²SCAN+rVV10 Fermi level. The range is the span of those atoms' line-ups. That span is between single sites of a thin, relaxed slab, and isn't the mean's error. In 173 test designs the innermost atoms alone moved the mean by at most about 0.25 eV.", "bulk_HSE06_and_r2SCAN_edges_seconds_on_16_CPUs": 236, "crystals": ["SrMoO₄ is indexed in I41/a, with a = 5.385 Å, c = 11.894 Å, as DFT relaxed it. It started from the Crystallography Open Database's entry 4001303, which PET-MAD relaxed first."], "structure_relaxed_by_PET_MAD": {"cell_angstrom": [[5.385, 0.0, 0.0], [0.0, 16.154, 0.0], [0.0, 0.0, 30.465]], "elements": ["O", "O", "O", "O", "O", "O", "Sr", "Sr", "Sr", "Mo", "Mo", "Mo", "O", "O", "O", "O", "O", "O", "O", "O", "O", "O", "O", "O", "Sr", "Sr", "Sr", "Mo", "Mo", "Mo", "O", "O", "O", "O", "O", "O", "O", "O", "O", "O", "O", "O", "Sr", "Sr", "Sr", "Mo", "Mo", "Mo", "O", "O", "O", "O", "O", "O", "O", "O", "O", "O", "O", "O", "Sr", "Sr", "Sr", "Mo", "Mo", "Mo", "O", "O", "O", "O", "O", "O", "Rh", "Rh", "Rh", "Rh", "Rh", "Rh", "Rh", "Rh", "Rh", "Rh", "Rh", "Rh", "Rh", "Rh", "Rh", "Rh", "Rh", "Rh", "Rh", "Rh", "Rh", "Rh", "Rh", "Rh", "Rh", "Rh", "Rh", "Rh", "Rh", "Rh", "Rh", "Rh", "Rh", "Rh", "Rh", "Rh", "Rh", "Rh", "Rh", "Rh", "Rh", "Rh", "Rh", "Rh", "Rh", "Rh", "Rh", "Rh", "Rh", "Rh", "Rh", "Rh", "Rh", "Rh", "Rh", "Rh"], "positions_angstrom": [[0.824, 3.875, 5.501], [0.824, 9.26, 5.501], [0.824, 14.645, 5.501], [4.562, 1.513, 5.5], [4.562, 6.898, 5.5], [4.562, 12.282, 5.5], [2.694, 5.385, 6.461], [2.694, 10.77, 6.461], [2.694, 0.0, 6.461], [0.002, 2.693, 6.497], [0.002, 8.078, 6.497], [0.002, 13.463, 6.497], [4.092, 3.539, 7.417], [4.092, 8.924, 7.417], [4.092, 14.309, 7.417], [1.297, 1.846, 7.415], [1.297, 7.231, 7.415], [1.297, 12.615, 7.415], [4.119, 0.786, 8.418], [4.119, 6.171, 8.418], [4.119, 11.555, 8.418], [1.269, 4.599, 8.419], [1.269, 9.984, 8.419], [1.269, 15.368, 8.419], [2.693, 2.692, 9.389], [2.693, 8.077, 9.389], [2.693, 13.461, 9.389], [0.001, 16.154, 9.388], [0.001, 5.384, 9.388], [0.001, 10.769, 9.388], [4.629, 4.112, 10.367], [4.629, 9.497, 10.367], [4.629, 14.882, 10.367], [0.756, 1.272, 10.367], [0.756, 6.657, 10.367], [0.756, 12.041, 10.367], [3.463, 1.238, 11.433], [3.455, 6.659, 11.482], [3.437, 12.058, 11.459], [1.938, 4.114, 11.423], [1.966, 9.47, 11.535], [1.916, 14.915, 11.424], [-0.01, 2.706, 12.328], [0.001, 8.076, 12.403], [0.004, 13.449, 12.342], [2.687, 16.153, 12.419], [2.666, 5.382, 12.418], [2.739, 10.772, 12.453], [1.442, 0.841, 13.39], [1.38, 6.157, 13.366], [1.488, 11.525, 13.473], [3.905, 4.592, 13.433], [4.043, 10.046, 13.414], [3.934, 15.32, 13.398], [1.372, 3.512, 14.379], [1.41, 8.726, 14.785], [1.41, 14.34, 14.261], [3.972, 1.84, 14.311], [4.006, 7.323, 14.516], [4.039, 12.73, 14.518], [-0.004, 0.023, 15.325], [-0.023, 5.357, 15.376], [0.07, 10.801, 15.446], [2.682, 2.655, 15.235], [2.766, 7.941, 15.621], [2.689, 13.617, 15.271], [1.884, 1.443, 16.274], [2.092, 6.388, 16.32], [1.792, 12.498, 16.335], [3.536, 3.798, 16.3], [3.64, 9.36, 16.419], [3.345, 14.945, 16.276], [0.749, 3.758, 18.487], [3.462, 3.768, 18.409], [2.241, 6.06, 18.365], [1.062, 8.352, 18.469], [4.975, 6.07, 18.514], [3.751, 8.331, 18.208], [2.671, 10.654, 18.52], [1.477, 12.926, 18.404], [5.379, 10.669, 18.568], [4.206, 12.945, 18.502], [3.081, 15.273, 18.379], [1.863, 1.416, 18.386], [5.767, 15.275, 18.504], [4.582, 1.426, 18.486], [0.567, 2.201, 20.619], [3.243, 2.219, 20.603], [2.126, 4.546, 20.576], [0.95, 6.828, 20.64], [4.788, 4.513, 20.628], [3.63, 6.854, 20.573], [2.457, 9.12, 20.625], [1.356, 11.443, 20.634], [5.136, 9.103, 20.637], [4.029, 11.44, 20.659], [2.872, 13.758, 20.618], [1.752, 16.071, 20.581], [5.585, 13.742, 20.614], [4.408, 16.048, 20.622], [0.383, 0.669, 22.778], [3.075, 0.669, 22.778], [1.921, 2.976, 22.778], [0.768, 5.284, 22.778], [4.614, 2.976, 22.778], [3.46, 5.284, 22.778], [2.306, 7.592, 22.778], [1.152, 9.9, 22.778], [4.998, 7.592, 22.778], [3.844, 9.9, 22.778], [2.691, 12.207, 22.778], [1.537, 14.515, 22.778], [5.383, 12.207, 22.778], [4.229, 14.515, 22.778], [0.639, 3.746, 24.965], [3.332, 3.746, 24.965], [2.178, 6.053, 24.965], [1.024, 8.361, 24.965], [4.87, 6.053, 24.965], [3.716, 8.361, 24.965], [2.562, 10.669, 24.965], [1.408, 12.976, 24.965], [5.255, 10.669, 24.965], [4.101, 12.976, 24.965], [2.947, 15.284, 24.965], [1.793, 1.438, 24.965], [5.639, 15.284, 24.965], [4.486, 1.438, 24.965]]}, "structure_relaxed_by_DFT": {"cell_angstrom": [[5.385, 0.0, 0.0], [0.0, 16.154, 0.0], [0.0, 0.0, 30.465]], "elements": ["O", "O", "O", "O", "O", "O", "Sr", "Sr", "Sr", "Mo", "Mo", "Mo", "O", "O", "O", "O", "O", "O", "O", "O", "O", "O", "O", "O", "Sr", "Sr", "Sr", "Mo", "Mo", "Mo", "O", "O", "O", "O", "O", "O", "O", "O", "O", "O", "O", "O", "Sr", "Sr", "Sr", "Mo", "Mo", "Mo", "O", "O", "O", "O", "O", "O", "O", "O", "O", "O", "O", "O", "Sr", "Sr", "Sr", "Mo", "Mo", "Mo", "O", "O", "O", "O", "O", "O", "Rh", "Rh", "Rh", "Rh", "Rh", "Rh", "Rh", "Rh", "Rh", "Rh", "Rh", "Rh", "Rh", "Rh", "Rh", "Rh", "Rh", "Rh", "Rh", "Rh", "Rh", "Rh", "Rh", "Rh", "Rh", "Rh", "Rh", "Rh", "Rh", "Rh", "Rh", "Rh", "Rh", "Rh", "Rh", "Rh", "Rh", "Rh", "Rh", "Rh", "Rh", "Rh", "Rh", "Rh", "Rh", "Rh", "Rh", "Rh", "Rh", "Rh", "Rh", "Rh", "Rh", "Rh", "Rh", "Rh"], "positions_angstrom": [[0.824, 3.875, 5.501], [0.824, 9.26, 5.501], [0.824, 14.645, 5.501], [4.562, 1.513, 5.5], [4.562, 6.898, 5.5], [4.562, 12.282, 5.5], [2.694, 5.385, 6.461], [2.694, 10.77, 6.461], [2.694, 0.0, 6.461], [0.002, 2.693, 6.497], [0.002, 8.078, 6.497], [0.002, 13.463, 6.497], [4.092, 3.539, 7.417], [4.092, 8.924, 7.417], [4.092, 14.309, 7.417], [1.297, 1.846, 7.415], [1.297, 7.231, 7.415], [1.297, 12.615, 7.415], [4.119, 0.786, 8.418], [4.119, 6.171, 8.418], [4.119, 11.555, 8.418], [1.269, 4.599, 8.419], [1.269, 9.984, 8.419], [1.269, 15.368, 8.419], [2.693, 2.692, 9.389], [2.693, 8.077, 9.389], [2.693, 13.461, 9.389], [0.001, 16.154, 9.388], [0.001, 5.384, 9.388], [0.001, 10.769, 9.388], [4.629, 4.112, 10.367], [4.629, 9.497, 10.367], [4.629, 14.882, 10.367], [0.756, 1.272, 10.367], [0.756, 6.657, 10.367], [0.756, 12.041, 10.367], [3.459, 1.243, 11.382], [3.464, 6.657, 11.431], [3.437, 12.053, 11.412], [1.944, 4.116, 11.382], [1.957, 9.466, 11.466], [1.919, 14.906, 11.387], [0.001, 2.701, 12.346], [0.012, 8.073, 12.442], [-0.001, 13.448, 12.366], [2.692, 16.153, 12.38], [2.683, 5.38, 12.382], [2.724, 10.764, 12.399], [1.439, 0.813, 13.35], [1.396, 6.143, 13.329], [1.461, 11.493, 13.409], [3.931, 4.604, 13.382], [4.017, 10.044, 13.369], [3.955, 15.346, 13.341], [1.39, 3.496, 14.343], [1.389, 8.698, 14.734], [1.413, 14.311, 14.247], [3.975, 1.843, 14.266], [4.014, 7.319, 14.471], [4.019, 12.741, 14.488], [-0.001, 0.012, 15.315], [0.003, 5.365, 15.354], [0.045, 10.769, 15.399], [2.696, 2.648, 15.216], [2.76, 7.93, 15.573], [2.674, 13.597, 15.286], [1.906, 1.399, 16.212], [2.14, 6.35, 16.258], [1.769, 12.414, 16.278], [3.56, 3.822, 16.234], [3.634, 9.339, 16.367], [3.328, 14.978, 16.221], [0.733, 3.765, 18.433], [3.447, 3.751, 18.343], [2.228, 6.066, 18.297], [1.062, 8.37, 18.413], [4.965, 6.072, 18.44], [3.752, 8.36, 18.188], [2.668, 10.678, 18.45], [1.482, 12.95, 18.325], [5.376, 10.682, 18.496], [4.208, 12.951, 18.444], [3.073, 15.266, 18.323], [1.883, 1.447, 18.327], [5.763, 15.293, 18.449], [4.6, 1.431, 18.436], [0.565, 2.217, 20.568], [3.243, 2.223, 20.538], [2.112, 4.545, 20.528], [0.944, 6.832, 20.572], [4.789, 4.534, 20.567], [3.625, 6.86, 20.505], [2.45, 9.126, 20.564], [1.347, 11.447, 20.583], [5.138, 9.113, 20.574], [4.019, 11.45, 20.604], [2.863, 13.758, 20.549], [1.736, 16.07, 20.539], [5.573, 13.753, 20.562], [4.405, 16.061, 20.567], [0.374, 0.672, 22.71], [3.067, 0.672, 22.71], [1.913, 2.98, 22.71], [0.759, 5.287, 22.71], [4.605, 2.98, 22.71], [3.451, 5.287, 22.71], [2.297, 7.595, 22.71], [1.144, 9.903, 22.71], [4.99, 7.595, 22.71], [3.836, 9.903, 22.71], [2.682, 12.21, 22.71], [1.528, 14.518, 22.71], [5.374, 12.21, 22.71], [4.22, 14.518, 22.71], [0.631, 3.749, 24.898], [3.323, 3.749, 24.898], [2.169, 6.057, 24.898], [1.015, 8.364, 24.898], [4.862, 6.057, 24.898], [3.708, 8.364, 24.898], [2.554, 10.672, 24.898], [1.4, 12.98, 24.898], [5.246, 10.672, 24.898], [4.092, 12.98, 24.898], [2.938, 15.287, 24.898], [1.785, 1.441, 24.898], [5.631, 15.287, 24.898], [4.477, 1.441, 24.898]]}, "run_times": ["search of a film's placings with PET-MAD (128 atoms): 137 s on 16 vCPUs (AMD EPYC).", "r²SCAN+rVV10 relaxation of a slab, 5 runs (56 to 128 atoms): 78 to 364 s each on 16 vCPUs (AMD EPYC, Intel Xeon).", "r²SCAN+rVV10 levels of a slab (128 atoms): 152 s on 16 vCPUs (Intel Xeon)."]}